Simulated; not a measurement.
{"formula": "Li3Mg2AuO6", "space_group": "C2/m", "property": "relaxed structure and formation energy", "method": {"name": "r²SCAN", "program": "our DFT code", "known_error": "On oxides and halides in our tests, it missed measured formation enthalpies by 0.07 eV per atom and volumes by 1% on average. Its competing phases and elements may have used any of our builds. Put on one zero, their energies agreed within 0.13 meV per atom in nine of ten, but about one magnetic run in fifty ended in another state."}, "notes": ["A learned potential took the relaxation's first steps, and DFT finished it. No distortion of lower symmetry was looked for, except any that an order of spins or orbitals brings, so the crystal may be unstable against one.", "The values with spin–orbit coupling rest on a further run, with no atom moved. All the others leave it out. In our tests on six compounds, our DFT code and VASP differed by 0.01 eV per atom on average in the coupling's effect on the formation energy.", "The hull is built from a list of measured and predicted phases of these elements, in the same method. Most of those were relaxed by a learned potential and then loosely by DFT, which in a few left the potential's cell as it was.", "In our tests the cohesive energies of 22 transition metals missed by 0.4 eV per atom on average, and a compound carries its elements' errors in proportion.", "A label such as Li1 counts that element's sites, in the structure's order.", "The formation energy is relative to bcc Li, hcp Mg, fcc Au and O₂ molecules.", "Our list of phases has no other structure of this formula, so none was compared.", "In our tests on compounds of Rh, Ir, Pd, Pt or Au with oxygen or a halogen, the gap in r²SCAN was typically 30 to 50% narrower than HSE06's, which may itself be too wide."], "values": {"formation_energy_eV_per_atom": -1.871, "energy_above_hull_meV_per_atom": 0, "cohesive_energy_eV_per_atom": 4.26, "band_gap_eV": 2.32, "gap_is_direct": false, "least_direct_gap_eV": 2.5, "density_g_per_cm3": 5.36, "volume_Å3_per_atom": 9.36, "magnetic_order": "none", "formation_energy_with_spin_orbit_eV_per_atom": -1.889, "band_gap_with_spin_orbit_eV": 2.36, "least_direct_gap_with_spin_orbit_eV": 2.52, "dimensions_of_bonding": 3, "is_polar": false, "nearest_neighbours_Å": {"Au–O": 2.01, "Li–O": 2.08, "Mg–O": 2.08}, "neighbours": {"Li1": "6 O (4 at 2.14 and 2 at 2.20 Å) [LiO₆ octahedron, angles 85 to 95°]", "Li2": "6 O (2 at 2.08, 2 at 2.12 and 2 at 2.27 Å) [LiO₆ octahedron, angles 87 to 95°]", "Mg": "6 O (4 at 2.08 and 2 at 2.09 Å) [MgO₆ octahedron, angles 85 to 94°]", "Au": "6 O at 2.01 Å [AuO₆ octahedron]", "O1": "1 Au at 2.01 Å, 2 Mg at 2.08 Å and 3 Li (2 at 2.08 and 1 at 2.20 Å)", "O2": "1 Au at 2.01 Å, 2 Mg at 2.08 and 2.09 Å and 3 Li (1 at 2.12, 1 at 2.14 and 1 at 2.27 Å)"}, "shortest_distances_of_other_pairs_Å": {"Li–Li": 2.81, "Li–Au": 2.93, "Li–Mg": 2.98, "Mg–Mg": 2.98, "Mg–Au": 2.98}, "lowest_mixture_of_other_formulas": [{"formula": "Li3AuO3", "space_group": "P4_2/mnm", "share_of_atoms": 0.583, "formation_energy_eV_per_atom": -1.503, "structure_is_from": "the Materials Project"}, {"formula": "MgO", "space_group": "Fm-3m", "share_of_atoms": 0.333, "formation_energy_eV_per_atom": -2.973, "structure_is_from": "the Materials Project"}, {"formula": "O2", "space_group": "C2/m", "share_of_atoms": 0.083, "formation_energy_eV_per_atom": -0.028, "structure_is_from": "the Materials Project"}], "energy_above_that_mixture_meV_per_atom": -1}, "structure": {"cell": {"a": 5.169, "b": 8.963, "c": 5.141, "beta": 109.4}, "sites": [["Li", "2a", 0, 0, 0], ["Li", "4g", 0, 0.3432, 0], ["Mg", "4h", 0, 0.1671, 0.5], ["Au", "2d", 0, 0.5, 0.5], ["O", "4i", 0.2531, 0, 0.7308], ["O", "8j", 0.238, 0.3389, 0.7335]], "relaxed_in": "r²SCAN", "before_relaxation": {"source": "a calculated one from the Alexandria database", "space_group": "C2/m", "cell": {"a": 5.242, "b": 9.097, "c": 5.225, "beta": 109.38}, "sites": [["Li", "2a", 0, 0, 0], ["Li", "4g", 0, 0.343, 0], ["Mg", "4h", 0, 0.1675, 0.5], ["Au", "2d", 0, 0.5, 0.5], ["O", "4i", 0.2514, 0, 0.7303], ["O", "8j", 0.239, 0.3381, 0.7339]]}}, "notes_on_the_results": {"notes": ["Through its 6 O, each Li shares edges with 6 Li, 4 Mg and 2 Au, and corners with 4 Mg and 2 Au. Through its 6 O, Mg shares edges with 6 Li, 3 Mg and 3 Au, and corners with 6 Li. Through its 6 O, Au shares edges with 6 Li and 6 Mg, and corners with 6 Li.", "The relaxed crystal is itself among the listed phases, one from Alexandria.", "No moments survive from a start with parallel spins.", "The band gap is indirect, from a point near k = (0.52, 0, −0.55) to the zone-boundary point k = (0, 1, 0.5). The least direct gap lies at the zone-boundary point k = (0, 1, 0.5). Here k is in the reciprocal axes of the conventional cell."]}, "run_times": {"relaxation_and_ground_state": ["The learned potential PET-MAD, first guess at the structure, which DFT may not use (12 atoms): 10 s on 4 vCPUs (AMD EPYC).", "Our DFT code, r²SCAN single point, 3 runs (12 atoms): from 7 s (60 k-points) to 23 s (392 k-points) on 4 vCPUs (Intel Xeon), summing to 47 s.", "Our DFT code, r²SCAN relaxation (12 atoms, 100 k-points, 6 steps): 19 s on 4 vCPUs (Intel Xeon).", "Our DFT code, r²SCAN single point with band energies (12 atoms, 100 k-points, bands at 152 k-points): 4 s on 16 vCPUs (AMD EPYC).", "Our DFT code, r²SCAN single point with band energies, 2 runs (12 atoms, 100 k-points): 10 s (bands at 17 k-points) and 11 s (bands at 32 k-points) on 4 vCPUs (Intel Xeon).", "Our DFT code, r²SCAN+SOC single point with band energies (12 atoms, 60 k-points, bands at 11 k-points): 6 s on 16 vCPUs (Intel Xeon).", "Together these used 9.1 vCPU-minutes."]}}